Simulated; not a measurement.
{"material": "Fm-3m NiSi₂(110) on Pmmn Ag₃Sn(100)", "family": "joints between two conductors", "design": {"substrate": "Ag3Sn", "film": "NiSi2", "fit": 1}, "method": "One abrupt interface between two stoichiometric slabs in vacuum, at 0 K, with the film strained to the substrate. Indices are on the axes of each space group's standard setting. Each crystal was relaxed beforehand in r²SCAN+rVV10 in VASP. The learned potential PET-MAD ranked its faces and endings, and with D3 chose the arrangement, and but for magnetic metals and some other magnets set the film's thinning and inner displacements and each slab's far face, which DFT holds as they are. r²SCAN+rVV10 in our DFT code (PAW, 480 eV, dipole correction) relaxed up to 6 Å on each side of the interface, and the same atoms of each slab alone, for up to three pairs of endings. The values are those of the pair with the highest work of separation less the cost of its two cuts, which is the potential's less what the bare slabs gain in DFT.", "check_against_measurements": {"summary": "The works were compared with published values for 30 pairs. The 6 pairs of solid elements, whose values rest on estimated surface energies, were 0.27 J/m² off (root mean square), but the 24 of a metal on a carbide, nitride or boride, mostly measured as liquid drops and then raised by 28% (the median by which the solid metals' calculated surface energies exceed their liquids' measured surface tensions), were 1.3 J/m² too high on average, and their differences hardly beat predicting none (1.15 against 1.26 J/m²). The work functions of 41 faces, nearly all of elements, were 0.31 eV off, and 0.11 eV too low on average. Works between other compounds, and the distance, are unchecked. About a fifth of the library was added after this comparison: most of its magnets, ordered alloys and semimetals, every crystal of over 24 atoms, and those with Pr, Nd or a noble gas.", "properties": {"work of separation": {"bar": "missed, with an error in a change of 1.18 J/m², against a bar of 0.45 and 1.44 for predicting no change", "least_change_taken_as_resolved": "1.45 J/m²"}, "contact potential": {"bar": "missed, with an error in a change of 0.41 eV, against a bar of 0.30 and 0.82 for predicting no change", "least_change_taken_as_resolved": "0.45 eV"}}}, "warnings": ["Nothing tests how far the two crystals would react in time, or whether this interface could be grown. Other faces, endings or oxygen contents can give very different values."], "substrate": {"formula": "Ag3Sn", "space_group": "Pmmn", "lattice_lengths_A": [4.764, 6.022, 5.165], "face": "(100)", "cells_in_the_ending": 1, "outer_planes_before_relaxing": "Ag₃Sn, Ag₃Sn at 2.4 Å", "on_the_relaxed_bare_face": "each element's outermost atom lies at a depth of 0.0 Å for Sn and 0.2 Å for Ag", "bare_work_function_eV": 4.61}, "film": {"formula": "NiSi2", "space_group": "Fm-3m", "lattice_lengths_A": [5.375, 5.375, 5.375], "face": "(110)", "cells_in_the_ending": 1, "outer_planes_before_relaxing": "NiSi₂, NiSi₂ at 1.9 Å", "on_the_relaxed_bare_face": "each element's outermost atom lies at a depth of 0.0 Å for Si and 0.1 Å for Ni", "note": "The lattice lengths are the unstrained crystal's, and the bare levels the strained film's.", "bare_work_function_eV": 4.6}, "fit": "5 cells of NiSi₂(110) on 3 of Ag₃Sn(100), with [001] along [001], in 93.3 Å² and 165 atoms; the film is strained by −3.9% and −4.9% in the plane and +4.3% along its normal", "values": {"work_of_separation_J_per_m2": 1.42, "shortest_distance_across_A": 2.57, "contact_potential_eV": -0.01}, "standard_errors": {}, "definitions": {"work_of_separation_J_per_m2": "The energy to part the interface into two relaxed slabs, with the film still strained.", "shortest_distance_across_A": "The shortest distance between an atom of the substrate and one of the film.", "contact_potential_eV": "The film's work function less the substrate's, on the bare faces that join."}, "search": ["the learned potential PET-MAD, with D3's dispersion, relaxed 32 placings, and has a work of separation of 1.70 J/m² for this one", "Ag₃Sn ends, before relaxing and in one cell of its face, in Ag₃Sn, Ag₃Sn at 2.4 Å", "NiSi₂ ends, before relaxing and in one cell of its face, in NiSi₂, NiSi₂ at 1.9 Å"], "other_endings": [], "bonding": "shortest distance across 2.57 Å (Si–Ag, the film's atom first); contacts within 1.17 times their covalent radii and 0.7 Å of both atoms' shortest: Si–Ag 9.6 per nm² at 2.57–2.84 Å, Si–Sn 3.2 per nm² at 2.66–2.81 Å, Ni–Ag 7.5 per nm² at 2.70–3.12 Å, Ni–Sn 2.1 per nm² at 2.75–2.83 Å", "structure": {"cell_A": [[5.165, 0.0, 0.0], [0.0, 18.065, 0.0], [0.0, 0.0, 38.4]], "symbols": "Ag Ag Ag Sn Ag Ag Ag Sn Ag Ag Ag Sn Ag Ag Ag Sn Ag Ag Ag Sn Ag Ag Ag Sn Ag Ag Ag Sn Ag Ag Ag Sn Ag Ag Ag Sn Ag Ag Ag Sn Ag Ag Ag Sn Ag Ag Ag Sn Ag Ag Ag Sn Ag Ag Ag Sn Ag Ag Ag Sn Ni Si Si Ni Si Si Ni Si Si Ni Si Si Ni Si Si Ni Si Si Ni Si Si Ni Si Si Ni Si Si Ni Si Si Ni Si Si Ni Si Si Ni Si Si Ni Si Si Ni Si Si Ni Si Si Ni Si Si Ni Si Si Ni Si Si Ni Si Si Ni Si Si Ni Si Si Ni Si Si Ni Si Si Ni Si Si Ni Si Si Ni Si Si Ni Si Si Ni Si Si Ni Si Si Ni Si Si Ni Si Si Ni Si Si Ni Si Si Ni Si Si", "substrate_atoms": 60, "positions_from_the_learned_potential_A": [[0.9, 3.01, 7.45], [3.45, 4.54, 7.47], [3.45, 1.49, 7.47], [0.9, 0.0, 7.21], [4.31, 0.0, 9.82], [1.71, 4.56, 9.81], [1.71, 1.46, 9.81], [4.27, 3.01, 9.83], [0.89, 3.01, 12.22], [3.42, 4.52, 12.22], [3.42, 1.51, 12.22], [0.87, 0.0, 12.22], [4.23, 0.02, 14.6], [1.66, 4.49, 14.63], [1.67, 1.52, 14.63], [4.26, 3.01, 14.57], [0.83, 2.99, 17.11], [3.37, 4.47, 16.93], [3.39, 1.61, 16.95], [0.79, 17.92, 16.95], [0.9, 9.03, 7.45], [3.45, 10.56, 7.47], [3.45, 7.51, 7.47], [0.9, 6.02, 7.21], [4.31, 6.02, 9.82], [1.71, 10.58, 9.81], [1.71, 7.48, 9.81], [4.27, 9.03, 9.83], [0.89, 9.03, 12.22], [3.42, 10.54, 12.22], [3.42, 7.53, 12.22], [0.87, 6.02, 12.22], [4.23, 6.0, 14.58], [1.78, 10.5, 14.57], [1.73, 7.53, 14.58], [4.31, 9.01, 14.6], [0.9, 9.15, 16.99], [3.49, 10.45, 17.06], [3.36, 7.45, 16.98], [0.79, 6.14, 16.98], [0.9, 15.05, 7.45], [3.45, 16.58, 7.47], [3.45, 13.53, 7.47], [0.9, 12.05, 7.21], [4.31, 12.04, 9.82], [1.71, 16.6, 9.81], [1.71, 13.51, 9.81], [4.27, 15.06, 9.83], [0.89, 15.05, 12.22], [3.42, 16.56, 12.22], [3.42, 13.55, 12.22], [0.87, 12.04, 12.22], [4.25, 12.04, 14.61], [1.74, 16.55, 14.57], [1.79, 13.57, 14.55], [4.32, 15.07, 14.62], [0.92, 14.94, 16.96], [3.37, 16.64, 17.01], [3.49, 13.59, 17.08], [0.98, 12.05, 16.83], [4.7, 6.51, 31.08], [0.93, 8.31, 31.18], [3.3, 8.31, 31.19], [2.12, 8.31, 29.07], [3.45, 6.5, 29.22], [0.79, 6.5, 29.22], [4.7, 6.5, 27.21], [0.86, 8.31, 27.21], [3.38, 8.31, 27.21], [2.12, 8.3, 25.26], [3.47, 6.5, 25.27], [0.78, 6.5, 25.27], [4.7, 6.5, 23.31], [0.87, 8.3, 23.32], [3.37, 8.31, 23.32], [2.13, 8.3, 21.42], [3.46, 6.5, 21.3], [0.76, 6.5, 21.31], [4.7, 6.49, 19.36], [0.9, 8.31, 19.42], [3.32, 8.33, 19.38], [4.7, 10.12, 31.08], [0.93, 11.93, 31.18], [3.3, 11.93, 31.19], [2.12, 11.92, 29.07], [3.45, 10.12, 29.22], [0.79, 10.12, 29.22], [4.7, 10.11, 27.21], [0.86, 11.92, 27.21], [3.38, 11.92, 27.21], [2.12, 11.92, 25.26], [3.47, 10.11, 25.27], [0.78, 10.11, 25.27], [4.71, 10.11, 23.31], [0.88, 11.92, 23.32], [3.38, 11.92, 23.32], [2.14, 11.92, 21.42], [3.47, 10.11, 21.33], [0.79, 10.11, 21.33], [4.7, 10.11, 19.43], [0.88, 11.92, 19.48], [3.34, 11.93, 19.3], [4.7, 13.73, 31.08], [0.93, 15.54, 31.18], [3.3, 15.54, 31.19], [2.12, 15.53, 29.07], [3.45, 13.73, 29.22], [0.79, 13.73, 29.22], [4.7, 13.72, 27.21], [0.86, 15.53, 27.21], [3.38, 15.53, 27.21], [2.12, 15.53, 25.26], [3.47, 13.72, 25.27], [0.78, 13.72, 25.27], [4.72, 13.73, 23.32], [0.88, 15.54, 23.32], [3.38, 15.53, 23.32], [2.14, 15.55, 21.42], [3.47, 13.73, 21.34], [0.79, 13.74, 21.33], [4.7, 13.75, 19.44], [0.9, 15.55, 19.44], [3.32, 15.53, 19.34], [4.7, 17.35, 31.08], [0.93, 1.09, 31.18], [3.3, 1.09, 31.19], [2.12, 1.08, 29.07], [3.45, 17.34, 29.22], [0.79, 17.34, 29.22], [4.7, 17.34, 27.21], [0.86, 1.08, 27.21], [3.38, 1.08, 27.21], [2.12, 1.08, 25.26], [3.47, 17.34, 25.27], [0.78, 17.34, 25.27], [4.7, 17.34, 23.31], [0.86, 1.08, 23.32], [3.37, 1.08, 23.32], [2.1, 1.08, 21.43], [3.47, 17.35, 21.31], [0.77, 17.34, 21.31], [4.7, 17.36, 19.38], [0.92, 1.14, 19.38], [3.32, 1.09, 19.44], [4.7, 2.89, 31.08], [0.93, 4.7, 31.18], [3.3, 4.7, 31.19], [2.12, 4.7, 29.07], [3.45, 2.89, 29.22], [0.79, 2.89, 29.22], [4.7, 2.89, 27.21], [0.86, 4.69, 27.21], [3.38, 4.69, 27.21], [2.12, 4.69, 25.26], [3.47, 2.88, 25.27], [0.78, 2.89, 25.27], [4.69, 2.89, 23.32], [0.86, 4.69, 23.32], [3.36, 4.7, 23.32], [2.1, 4.7, 21.43], [3.45, 2.89, 21.33], [0.76, 2.89, 21.35], [4.69, 2.89, 19.42], [0.92, 4.65, 19.35], [3.32, 4.69, 19.45]], "relaxed_positions_A": [[0.9, 3.01, 7.45], [3.45, 4.54, 7.47], [3.45, 1.49, 7.47], [0.9, 0.0, 7.21], [4.31, 0.0, 9.82], [1.71, 4.56, 9.81], [1.71, 1.46, 9.81], [4.27, 3.01, 9.83], [0.89, 3.01, 12.22], [3.42, 4.52, 12.22], [3.42, 1.51, 12.22], [0.87, 0.0, 12.22], [4.22, 0.02, 14.59], [1.64, 4.5, 14.62], [1.66, 1.52, 14.63], [4.23, 3.01, 14.57], [0.81, 3.0, 17.08], [3.34, 4.47, 16.92], [3.38, 1.59, 16.94], [0.77, 17.97, 16.97], [0.9, 9.03, 7.45], [3.45, 10.56, 7.47], [3.45, 7.51, 7.47], [0.9, 6.02, 7.21], [4.31, 6.02, 9.82], [1.71, 10.58, 9.81], [1.71, 7.48, 9.81], [4.27, 9.03, 9.83], [0.89, 9.03, 12.22], [3.42, 10.54, 12.22], [3.42, 7.53, 12.22], [0.87, 6.02, 12.22], [4.21, 6.01, 14.58], [1.77, 10.51, 14.58], [1.71, 7.53, 14.61], [4.29, 9.0, 14.62], [0.91, 9.11, 16.99], [3.51, 10.47, 17.04], [3.36, 7.42, 17.0], [0.75, 6.09, 16.98], [0.9, 15.05, 7.45], [3.45, 16.58, 7.47], [3.45, 13.53, 7.47], [0.9, 12.05, 7.21], [4.31, 12.04, 9.82], [1.71, 16.6, 9.81], [1.71, 13.51, 9.81], [4.27, 15.06, 9.83], [0.89, 15.05, 12.22], [3.42, 16.56, 12.22], [3.42, 13.55, 12.22], [0.87, 12.04, 12.22], [4.26, 12.04, 14.62], [1.74, 16.56, 14.6], [1.78, 13.57, 14.57], [4.31, 15.08, 14.62], [0.95, 14.99, 16.96], [3.38, 16.66, 17.03], [3.52, 13.58, 17.05], [0.96, 12.06, 16.85], [4.7, 6.51, 31.18], [0.93, 8.32, 31.29], [3.31, 8.32, 31.29], [2.12, 8.31, 29.17], [3.45, 6.51, 29.32], [0.79, 6.51, 29.32], [4.71, 6.5, 27.31], [0.87, 8.31, 27.31], [3.38, 8.31, 27.31], [2.12, 8.31, 25.37], [3.47, 6.5, 25.37], [0.78, 6.5, 25.37], [4.7, 6.5, 23.4], [0.88, 8.3, 23.39], [3.37, 8.31, 23.4], [2.13, 8.3, 21.48], [3.47, 6.5, 21.36], [0.77, 6.51, 21.38], [4.72, 6.5, 19.43], [0.91, 8.33, 19.46], [3.33, 8.32, 19.41], [4.7, 10.13, 31.18], [0.93, 11.93, 31.29], [3.31, 11.93, 31.29], [2.12, 11.93, 29.17], [3.45, 10.12, 29.32], [0.79, 10.12, 29.32], [4.71, 10.12, 27.31], [0.87, 11.92, 27.31], [3.38, 11.92, 27.31], [2.12, 11.92, 25.37], [3.47, 10.12, 25.37], [0.78, 10.12, 25.37], [4.71, 10.11, 23.41], [0.89, 11.92, 23.4], [3.38, 11.92, 23.39], [2.14, 11.92, 21.48], [3.47, 10.12, 21.39], [0.78, 10.11, 21.38], [4.69, 10.11, 19.49], [0.89, 11.92, 19.51], [3.33, 11.93, 19.33], [4.7, 13.74, 31.18], [0.93, 15.54, 31.29], [3.31, 15.54, 31.29], [2.12, 15.54, 29.17], [3.45, 13.73, 29.32], [0.79, 13.73, 29.32], [4.71, 13.73, 27.31], [0.87, 15.54, 27.31], [3.38, 15.54, 27.31], [2.12, 15.53, 25.37], [3.47, 13.73, 25.37], [0.78, 13.73, 25.37], [4.72, 13.73, 23.41], [0.89, 15.54, 23.39], [3.37, 15.53, 23.39], [2.14, 15.54, 21.48], [3.47, 13.73, 21.4], [0.79, 13.74, 21.38], [4.69, 13.74, 19.5], [0.9, 15.52, 19.48], [3.32, 15.53, 19.37], [4.7, 17.35, 31.18], [0.93, 1.09, 31.29], [3.31, 1.09, 31.29], [2.12, 1.09, 29.17], [3.45, 17.35, 29.32], [0.79, 17.35, 29.32], [4.71, 17.34, 27.31], [0.87, 1.09, 27.31], [3.38, 1.09, 27.31], [2.12, 1.08, 25.37], [3.47, 17.34, 25.37], [0.78, 17.34, 25.37], [4.71, 17.34, 23.4], [0.87, 1.09, 23.4], [3.36, 1.08, 23.4], [2.11, 1.08, 21.49], [3.48, 17.35, 21.37], [0.77, 17.34, 21.38], [4.71, 17.35, 19.45], [0.92, 1.12, 19.42], [3.33, 1.08, 19.47], [4.7, 2.9, 31.18], [0.93, 4.7, 31.29], [3.31, 4.71, 31.29], [2.12, 4.7, 29.17], [3.45, 2.89, 29.32], [0.79, 2.9, 29.32], [4.71, 2.89, 27.31], [0.87, 4.7, 27.31], [3.38, 4.7, 27.31], [2.12, 4.7, 25.37], [3.47, 2.89, 25.37], [0.78, 2.89, 25.37], [4.69, 2.89, 23.4], [0.87, 4.7, 23.4], [3.35, 4.7, 23.4], [2.1, 4.7, 21.48], [3.45, 2.89, 21.37], [0.76, 2.89, 21.4], [4.69, 2.89, 19.45], [0.93, 4.65, 19.39], [3.33, 4.7, 19.48]], "largest_force_eV_per_A": 0.016}, "run_times": ["structure search with the learned potential PET-MAD and D3 (165 atoms): 256 s on 16 vCPUs (AMD EPYC).", "r²SCAN+rVV10 relaxation of a slab in our DFT code, 3 runs (60 to 165 atoms): 83 to 632 s each on 16 vCPUs (AMD EPYC).", "r²SCAN+rVV10 single point of a slab in our DFT code, 3 runs (60 to 165 atoms): 61 to 419 s each on 16 vCPUs (AMD EPYC)."]}